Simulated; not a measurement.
{"formula": "C5H6Br2S5", "space_group": "P-1", "property": "effective masses", "method": {"name": "r²SCAN+rVV10 without spin–orbit coupling or phonons, as the bare bands' conductivity masses, averaged over each edge's carriers at 300 K", "program": "The DFT code and BoltzTraP2 26.3.1"}, "notes": ["A carrier's mass is the harmonic mean over directions.", "The distance to the next band is the least at one k-point, among the states within 0.1 eV of the edge.", "Values are capped at 50 mₑ. A heavier mass is only rough, and the interpolation's noise can make it far too light.", "Coordinates of k are in the reciprocal axes of the conventional cell."], "caution": "Some of these results are doubtful; see the notes after them.", "structure": {"cell": {"a": 6.886, "b": 8.259, "c": 10.577, "alpha": 68.6, "beta": 86.91, "gamma": 89.29}, "sites": [["C", "2i", 0.0834, 0.2481, 0.4978], ["C", "2i", 0.2499, 0.0027, 0.9933], ["C", "2i", 0.2813, 0.131, 0.7326], ["C", "2i", 0.2914, 0.9549, 0.7662], ["C", "2i", 0.3074, 0.6326, 0.7442], ["H", "2i", 0.0354, 0.6766, 0.4799], ["H", "2i", 0.0486, 0.1098, 0.5396], ["H", "2i", 0.1143, 0.2876, 0.3886], ["H", "2i", 0.1606, 0.6038, 0.7912], ["H", "2i", 0.3302, 0.57, 0.6699], ["H", "2i", 0.4173, 0.5872, 0.8197], ["S", "2i", 0.2303, 0.9749, 0.1641], ["S", "2i", 0.2519, 0.201, 0.8675], ["S", "2i", 0.2683, 0.8311, 0.939], ["S", "2i", 0.3057, 0.2873, 0.5686], ["S", "2i", 0.3372, 0.8613, 0.6459], ["Br", "2i", 0.2174, 0.291, 0.1222], ["Br", "2i", 0.2419, 0.6516, 0.245]], "relaxed_in": "r²SCAN+rVV10", "starting_structure": "a measured one from the Crystallography Open Database"}, "values": {"electron_mass_mₑ": 1.0, "electron_masses_by_direction_mₑ": {"along b": 0.35, "at 15° from the normal to the bc plane": 43, "at 19° from the normal to the ab plane": "over 50"}, "electron_density_of_states_mass_mₑ": 4.5, "effective_density_of_conduction_states_at_300_K_per_cm3": 2.4e+20, "conduction_bottom_at": "zone-boundary point k = (0, 0.5, 0)", "distance_to_the_next_conduction_band_eV": 0.01, "hole_mass_mₑ": 3.3, "hole_masses_by_direction_mₑ": {"at 3° from [10−1]": 1.4, "at 28° from [101]": 5.7, "at 7° from the normal to the ac plane": 31}, "hole_density_of_states_mass_mₑ": 6.1, "effective_density_of_valence_states_at_300_K_per_cm3": 3.8e+20, "valence_top_at": "near k = (0.14, −0.25, 0.19)", "distance_to_the_next_valence_band_eV": 0.22}, "ground_state": {"method": "r²SCAN+rVV10", "program": "dft", "energy_above_hull_meV_per_atom": 149, "magnetic_order": "none"}, "notes_on_the_results": {"notes": ["Electrons, whose edge lies at the zone-boundary point k = (0, 0.5, 0): 0.35 mₑ along b, 43.1 at 15° from the normal to the bc plane and 75 at 19° from the normal to the ab plane, with a harmonic mean of 1.05. Their density-of-states mass, with all bands and valleys, is 4.55 mₑ. At the edge's own wavevector, the next band lies 0.05 eV higher. Among the states within 0.1 eV of the edge, that vertical distance falls to about 0.01 eV.", "The valence band comes within 0.02 eV of its top at the zone-boundary point k = (0, 0.5, 0) too.", "The remaining notes are on the crystal's structure and ground state.", "In our tests on crystals of molecules, so narrow a gap in r²SCAN+rVV10 was typically 25 to 40% narrower than HSE06's, which may itself be too narrow."], "on_the_method": {"known_error": "We have no test on crystals of molecules or on bands as narrow as its holes', whose masses depend strongly on the functional, and whose real carriers often hop as small polarons."}}, "run_times": {"this_property": ["r²SCAN+rVV10 single point with band energies, 7 runs (36 atoms, 24 k-points): from 7 s (bands at 2 k-points) to 37 s (bands at 320 k-points) on 16 vCPUs, summing to 2.5 min.", "BoltzTraP2, band interpolation and Boltzmann transport (36 atoms, 6 bands, 715 irreducible k-points): 25 s on 4 vCPUs (AMD EPYC).", "Together these used 42 vCPU-minutes."]}}